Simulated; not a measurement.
{"formula": "La2MgIr2", "space_group": "C2/c", "property": "Mössbauer parameters", "of": {"nucleus": "193Ir"}, "method": {"name": "r²SCAN", "program": "dft", "known_error": "These runs use's own PAW data, which differ from the ground state's."}, "notes": ["Spin–orbit coupling is left out, which can move the gradients at and beside Ir. In our tests it moved some heavy elements' by next to nothing, and Bi's in Bi₂Se₃ by over half."], "structure": {"cell": {"a": 10.397, "b": 5.696, "c": 8.345, "beta": 108.73}, "sites": [["La", "8f", 0.1465, 0.1491, 0.148], ["Mg", "4e", 0, 0.6141, 0.25], ["Ir", "8f", 0.1392, 0.3446, 0.5227]], "relaxed_in": "r²SCAN", "starting_structure": "a calculated one from the Alexandria database"}, "values": {"sites": {"Ir": {"isomer_shift_mm_per_s": 1.84, "quadrupole_splitting_mm_per_s": -5.26, "Vzz_1e21_V_per_m2": -32.4, "asymmetry": 0.57, "Vzz_axis": "at 13° to its shortest bond (to Ir)"}}}, "ground_state": {"method": "r²SCAN", "program": "dft", "energy_above_hull_meV_per_atom": 29, "magnetic_order": "none"}, "notes_on_the_results": {"notes": ["The parameters are for atoms at rest. Velocities are for the γ ray of 73 keV. The splitting has the sign of eQVzz, for the ground level's tabulated quadrupole moment Q of +751 mb (Stone, IAEA, INDC(NDS)-0833, 2021).", "By Löwdin's projections in the DFT code, Ir's d orbitals hold 8.20 electrons, and dxy + dx²−y² − (dxz + dyz)/2 − dz² is +0.13, with z along the axis of Vzz. These counts move charge from anions to cations, so they compare only between sites with like neighbours, and to about 0.03 electron. A positive imbalance makes Vzz more positive, but uneven p orbitals, which aren't counted, often outweigh it.", "The isomer shift is against Ir metal, from the density at the nucleus by a straight line that is fitted to the measured shifts of 7 sites. So few sites make the known error itself unsure, and five of them are complex ions, which we calculated in salts of our own choice."]}, "run_times": {"this_property": ["r²SCAN single point with electric field gradients (10 atoms, 1,800 k-points): 96 s on 16 vCPUs (Intel Xeon).", "r²SCAN single point with electric field gradients on a coarser k-mesh as a check (10 atoms, 810 k-points): 4.1 min on 4 vCPUs (Intel Xeon).", "r²SCAN single point (10 atoms, 405 k-points): 18 s on 16 vCPUs (AMD EPYC).", "Together these used 47 vCPU-minutes."]}}